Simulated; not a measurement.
{"material": "amorphous SiO₂/largely crystalline HfO₂ with an oxide layer of 75% Al and 25% Nb", "family": "dipole layers between amorphous silica and largely crystalline hafnia", "design": {"dopant": "Nb", "codopant": "Al", "share": 75}, "added_cations_1e14_per_cm2": {"Al": 5.44, "Nb": 1.81}, "method": "Learned potentials made this structure. NEP89 quenched the two films, and PET-MAD relaxed them, and then, with every mass set to 25 u, melted the middle of the stack at 5000 K, held it at 3200 K for 4.5 ps, cooled it to 1400 K in 9 ps and then to 100 K, and relaxed it. r²SCAN at 500 eV (PAW, Γ point, dipole correction) then relaxed it for up to 12 steps, towards 0.12 eV/Å. Atoms tagged 0 stayed where the potentials put them, and those tagged 2 moved as one body. The undoped stacks' and crystalline oxides' values were calculated beforehand in the DFT code, with the same PAW files. A threshold shift is the vacuum step of a blank, which is the same stack with a layer of HfO₂, less this stack's.", "check_against_measurements": "This method missed its check: for six elements, differences between mean shifts were 0.32 V off, where 0.25 was allowed and predicting no change gives 0.44. That supports a large change's direction, and not its size. The other quantities are unchecked. Measured with Al alone, in other stacks: +40 mV for each 10¹⁴/cm² (Suarez-Segovia et al., IEEE Electron Device Letters), and +0.12 V for 0.56 nm of its oxide (Zheng et al., IEEE Transactions on Electron Devices, 2022). No measured shift was compared for Nb.", "limits": "There is no silicon channel, gate metal or fixed charge, and the layer was put at the interface by hand. The potentials have no explicit long-range electrostatics. PET-MAD's energies favour large dipoles more than r²SCAN's do, so it probably exaggerates differences between layers. The slab's free faces can set its gap. The melt's height is fixed by an assumed volume for each oxide, which the added thickness mostly repeats.", "note": "This is one small glass. Its step scatters from glass to glass by 0.6 to 1.2 V, depending on the layer, so only the mean of many is a prediction. A state's shares are as the DFT code divides it among the atoms, and another division would give other shares.", "zero_of_the_shifts": "The blank only adds HfO₂ to HfO₂, which should shift nothing, yet its vacuum step lies 0.26 ± 0.05 V from that of the stack with no layer, for an unknown cause. So the zero of these shifts is unsure by about that much, and those from the blank were mostly more negative than the measured ones.", "threshold_shift_of_all_cells_V": {"mean": 0.291, "standard_error": 0.074, "cells": 128, "mean_from_the_stack_with_no_layer": 0.556}, "r2SCAN": {"vacuum_step_hafnia_less_silica_eV": -0.921, "slab_gap_eV": 3.22, "highest_filled_state_shares": {"Si": 0.0, "O": 0.95, "Hf": 0.03, "Al": 0.02, "Nb": 0.0}, "lowest_empty_state_shares": {"Si": 0.0, "O": 0.34, "Hf": 0.05, "Al": 0.02, "Nb": 0.59}, "threshold_shift_V": -0.472, "largest_force_left_eV_per_angstrom": 0.077, "dopants": {"Al": {"effective_coordination_number": 4.2, "oxygen_bond_angstrom": 1.825, "share_of_its_oxygens_on_Si": 0.16, "share_of_its_oxygens_on_Hf": 0.68}, "Nb": {"effective_coordination_number": 4.49, "oxygen_bond_angstrom": 1.885, "share_of_its_oxygens_on_Si": 0.33, "share_of_its_oxygens_on_Hf": 0.33}}, "Si_O_Si_bridges": 45, "oxygens_on_one_Si": 6, "O_O_bonds": 0}, "structure_from_the_learned_potentials": {"cell_angstrom": [10.5, 10.5, 29.0], "elements": "Si O O O O O O O O O Si Si O Si O O O O O Si O O Si Si Si O O Si O O O O O Si Si Si Si O O O Si O Si O O Si O Si O O O O O O O Si Si O O Si O Si Si O O Si O O O O O Si Hf Hf O Hf Hf O O O Hf O Hf O O O O O O O O O O O Hf Hf O O O O O O O O O O O Hf O O O Hf O Hf Hf O Hf O O Hf O Hf Hf O O Hf O O Hf O O Hf Hf O Hf O O O Hf O Hf O O Hf O O Al Al O Nb Al O O Al Nb Al Al O O O O O O O O O", "tags": "0100100000001111101000011001101000111101010101101010101100100110000111101112121222122222222111221122211212211212121112121222111221112121111212211111111111111111111111", "positions_angstrom": [[1.001, 0.464, 6.337], [0.402, 9.376, 10.289], [0.733, 9.462, 5.711], [10.414, 1.648, 5.996], [1.464, 8.153, 12.152], [9.079, 9.995, 8.675], [3.467, 5.588, 7.55], [7.79, 6.24, 5.349], [2.524, 7.428, 5.724], [0.857, 7.606, 7.662], [3.625, 1.691, 6.801], [9.263, 5.832, 5.932], [9.501, 2.093, 12.432], [5.088, 9.904, 12.075], [6.794, 3.181, 12.249], [9.137, 4.471, 11.688], [7.935, 6.74, 11.378], [1.061, 4.887, 7.899], [1.498, 2.892, 11.701], [0.24, 6.236, 8.292], [2.949, 3.075, 7.288], [9.174, 3.035, 8.029], [0.988, 7.881, 6.06], [8.846, 5.648, 10.601], [2.782, 3.808, 11.349], [4.939, 6.402, 5.401], [7.831, 2.153, 5.971], [0.414, 1.71, 11.65], [4.214, 9.763, 13.426], [4.55, 7.909, 7.482], [5.181, 2.068, 10.09], [6.599, 3.22, 8.029], [0.977, 0.293, 7.943], [2.572, 4.368, 8.162], [8.352, 3.034, 11.754], [0.007, 0.026, 9.22], [4.669, 9.632, 15.006], [7.575, 9.12, 10.519], [10.41, 6.859, 5.34], [5.888, 8.461, 12.184], [3.802, 6.824, 6.516], [8.058, 2.417, 10.271], [9.294, 2.764, 6.405], [7.903, 4.912, 9.517], [5.089, 1.95, 6.133], [6.778, 7.806, 11.009], [2.863, 4.076, 9.737], [7.906, 3.385, 9.006], [2.448, 5.233, 12.048], [3.947, 0.714, 8.034], [5.776, 0.872, 12.315], [9.305, 6.053, 7.556], [0.056, 1.402, 10.093], [6.349, 5.993, 7.511], [3.218, 9.282, 15.65], [5.485, 2.342, 11.678], [7.565, 9.588, 9.005], [6.233, 4.165, 5.574], [0.278, 6.935, 16.539], [6.339, 5.727, 5.905], [6.504, 0.295, 8.779], [4.996, 0.64, 9.314], [0.464, 9.422, 11.922], [2.498, 0.951, 5.89], [7.126, 8.416, 7.986], [6.422, 2.822, 6.442], [9.533, 4.225, 5.68], [10.244, 6.212, 9.897], [5.8, 7.214, 9.838], [4.136, 3.199, 12.044], [4.535, 10.061, 10.506], [5.906, 7.376, 8.216], [1.892, 2.722, 19.598], [8.936, 2.509, 19.533], [0.548, 1.942, 16.007], [8.815, 7.093, 23.232], [5.312, 8.806, 19.524], [1.811, 8.348, 21.647], [3.453, 9.634, 20.046], [1.814, 0.373, 21.842], [3.564, 9.76, 22.131], [5.314, 8.348, 21.649], [7.341, 5.642, 18.393], [0.067, 5.944, 23.655], [3.564, 3.137, 23.602], [8.814, 5.621, 21.846], [0.064, 8.383, 23.604], [5.312, 3.097, 21.646], [7.06, 3.136, 23.602], [7.063, 8.386, 23.607], [3.565, 0.697, 23.656], [3.118, 6.767, 16.83], [5.361, 10.127, 18.038], [8.824, 3.958, 18.068], [3.564, 4.508, 22.131], [0.064, 9.758, 22.134], [1.844, 3.906, 17.817], [5.856, 8.573, 15.366], [0.065, 3.135, 23.6], [7.063, 0.696, 23.66], [1.814, 3.098, 21.646], [7.115, 9.593, 20.111], [0.153, 4.188, 19.92], [3.565, 5.946, 23.658], [3.916, 7.279, 19.374], [8.813, 8.348, 21.649], [5.316, 0.372, 21.842], [7.197, 0.192, 16.795], [0.264, 1.627, 19.409], [5.313, 5.622, 21.842], [8.236, 9.253, 17.635], [7.064, 9.759, 22.136], [9.662, 9.256, 12.819], [1.816, 7.093, 23.229], [5.506, 2.924, 19.453], [6.942, 4.425, 19.971], [3.45, 5.643, 18.482], [8.813, 0.372, 21.846], [6.687, 7.352, 19.029], [5.315, 1.844, 23.229], [5.354, 4.908, 17.806], [8.814, 1.844, 23.231], [5.313, 7.094, 23.232], [7.062, 5.947, 23.656], [3.698, 1.827, 19.147], [9.084, 2.855, 16.202], [3.552, 4.284, 19.988], [0.065, 0.696, 23.656], [1.815, 1.845, 23.229], [9.164, 6.524, 18.926], [0.03, 9.176, 19.94], [1.888, 8.441, 19.514], [7.062, 4.509, 22.131], [0.45, 9.512, 15.365], [0.065, 4.509, 22.13], [7.075, 1.829, 19.802], [10.083, 4.626, 16.074], [1.532, 6.474, 18.96], [8.654, 8.489, 19.382], [1.817, 5.623, 21.839], [0.077, 5.296, 18.111], [3.56, 8.387, 23.601], [8.813, 3.098, 21.647], [5.493, 4.012, 15.875], [2.691, 1.191, 16.84], [5.598, 2.335, 17.463], [9.472, 6.291, 15.45], [1.225, 0.223, 16.428], [3.557, 3.568, 15.623], [1.92, 7.935, 16.137], [9.31, 9.337, 14.544], [2.364, 6.999, 14.441], [1.611, 9.281, 17.652], [2.152, 2.834, 16.346], [1.42, 6.502, 13.01], [6.825, 7.104, 15.298], [4.373, 1.006, 17.433], [8.489, 7.722, 14.798], [1.094, 0.393, 12.297], [7.327, 3.184, 15.448], [8.285, 0.138, 15.171], [7.851, 6.101, 16.474], [8.541, 1.518, 17.607], [5.789, 5.713, 14.969], [5.191, 0.51, 15.714], [10.345, 6.083, 13.806]]}, "structure_after_r2SCAN": {"cell_angstrom": [10.5, 10.5, 29.0], "elements": "Si O O O O O O O O O Si Si O Si O O O O O Si O O Si Si Si O O Si O O O O O Si Si Si Si O O O Si O Si O O Si O Si O O O O O O O Si Si O O Si O Si Si O O Si O O O O O Si Hf Hf O Hf Hf O O O Hf O Hf O O O O O O O O O O O Hf Hf O O O O O O O O O O O Hf O O O Hf O Hf Hf O Hf O O Hf O Hf Hf O O Hf O O Hf O O Hf Hf O Hf O O O Hf O Hf O O Hf O O Al Al O Nb Al O O Al Nb Al Al O O O O O O O O O", "tags": "0100100000001111101000011001101000111101010101101010101100100110000111101112121222122222222111221122211212211212121112121222111221112121111212211111111111111111111111", "positions_angstrom": [[1.001, 0.464, 6.337], [0.38, 9.353, 10.288], [0.733, 9.462, 5.711], [10.414, 1.648, 5.996], [1.39, 8.098, 12.153], [9.079, 9.995, 8.675], [3.467, 5.588, 7.55], [7.79, 6.24, 5.349], [2.524, 7.428, 5.724], [0.857, 7.606, 7.662], [3.625, 1.691, 6.801], [9.263, 5.832, 5.932], [9.495, 2.074, 12.426], [5.048, 9.87, 12.07], [6.788, 3.135, 12.243], [9.122, 4.445, 11.67], [7.934, 6.729, 11.373], [1.061, 4.887, 7.899], [1.521, 2.819, 11.702], [0.24, 6.236, 8.292], [2.949, 3.075, 7.288], [9.174, 3.035, 8.029], [0.988, 7.881, 6.06], [8.84, 5.636, 10.598], [2.77, 3.774, 11.337], [4.939, 6.402, 5.401], [7.831, 2.153, 5.971], [0.406, 1.665, 11.658], [4.141, 9.688, 13.389], [4.55, 7.909, 7.482], [5.174, 2.046, 10.095], [6.599, 3.22, 8.029], [0.977, 0.293, 7.943], [2.572, 4.368, 8.162], [8.343, 3.007, 11.746], [0.008, 0.011, 9.222], [4.582, 9.478, 14.97], [7.575, 9.113, 10.516], [10.41, 6.859, 5.34], [5.883, 8.449, 12.177], [3.802, 6.824, 6.516], [8.052, 2.403, 10.258], [9.294, 2.764, 6.405], [7.898, 4.912, 9.509], [5.089, 1.95, 6.133], [6.781, 7.801, 11.01], [2.86, 4.045, 9.728], [7.906, 3.385, 9.006], [2.408, 5.194, 12.016], [3.947, 0.714, 8.034], [5.716, 0.843, 12.332], [9.305, 6.053, 7.556], [0.052, 1.382, 10.096], [6.349, 5.993, 7.511], [3.114, 9.151, 15.601], [5.465, 2.314, 11.684], [7.565, 9.588, 9.005], [6.233, 4.165, 5.574], [0.2, 6.806, 16.506], [6.339, 5.727, 5.905], [6.504, 0.295, 8.779], [4.992, 0.625, 9.314], [0.397, 9.369, 11.926], [2.498, 0.951, 5.89], [7.126, 8.416, 7.986], [6.422, 2.822, 6.442], [9.533, 4.225, 5.68], [10.24, 6.2, 9.897], [5.804, 7.21, 9.835], [4.129, 3.191, 12.037], [4.525, 10.037, 10.491], [5.906, 7.376, 8.216], [1.819, 2.579, 19.569], [8.866, 2.383, 19.507], [0.491, 1.783, 15.971], [8.753, 6.936, 23.2], [5.256, 8.644, 19.496], [1.749, 8.19, 21.615], [3.391, 9.471, 20.013], [1.753, 0.215, 21.81], [3.502, 9.602, 22.099], [5.252, 8.19, 21.617], [7.279, 5.491, 18.347], [0.005, 5.786, 23.623], [3.502, 2.979, 23.57], [8.752, 5.463, 21.814], [0.002, 8.226, 23.572], [5.25, 2.939, 21.614], [6.998, 2.978, 23.57], [7.002, 8.228, 23.575], [3.503, 0.539, 23.624], [3.073, 6.599, 16.778], [5.294, 9.969, 18.014], [8.768, 3.821, 18.026], [3.502, 4.351, 22.099], [0.002, 9.6, 22.102], [1.773, 3.753, 17.777], [5.727, 8.372, 15.288], [0.003, 2.977, 23.568], [7.001, 0.538, 23.628], [1.753, 2.94, 21.614], [7.052, 9.431, 20.082], [0.094, 4.045, 19.884], [3.503, 5.788, 23.626], [3.863, 7.113, 19.334], [8.751, 8.19, 21.617], [5.254, 0.214, 21.81], [7.13, 0.088, 16.803], [0.195, 1.489, 19.382], [5.251, 5.465, 21.811], [8.168, 9.133, 17.63], [7.002, 9.601, 22.104], [9.579, 9.196, 12.797], [1.754, 6.935, 23.197], [5.446, 2.767, 19.431], [6.896, 4.271, 19.928], [3.402, 5.486, 18.448], [8.751, 0.214, 21.815], [6.627, 7.197, 18.987], [5.253, 1.686, 23.198], [5.298, 4.742, 17.756], [8.752, 1.686, 23.199], [5.252, 6.936, 23.2], [7.0, 5.789, 23.624], [3.64, 1.686, 19.119], [9.03, 2.719, 16.176], [3.489, 4.139, 19.953], [0.003, 0.538, 23.624], [1.753, 1.687, 23.197], [9.101, 6.373, 18.878], [-0.028, 9.006, 19.911], [1.83, 8.28, 19.497], [7.001, 4.352, 22.099], [0.363, 9.364, 15.342], [0.003, 4.351, 22.098], [7.011, 1.679, 19.78], [10.016, 4.497, 16.029], [1.477, 6.331, 18.903], [8.59, 8.331, 19.352], [1.755, 5.465, 21.807], [0.018, 5.152, 18.073], [3.498, 8.229, 23.569], [8.751, 2.94, 21.615], [5.431, 3.84, 15.836], [2.624, 1.034, 16.829], [5.564, 2.149, 17.435], [9.398, 6.158, 15.413], [1.176, 0.061, 16.38], [3.503, 3.384, 15.606], [1.854, 7.774, 16.137], [9.223, 9.208, 14.532], [2.285, 6.89, 14.411], [1.55, 9.13, 17.626], [2.084, 2.67, 16.321], [1.341, 6.428, 12.975], [6.745, 6.94, 15.239], [4.306, 0.848, 17.413], [8.408, 7.588, 14.759], [1.039, 0.333, 12.316], [7.272, 3.008, 15.424], [8.194, -0.007, 15.17], [7.778, 5.951, 16.42], [8.486, 1.399, 17.592], [5.739, 5.522, 14.91], [5.122, 0.339, 15.695], [10.27, 5.986, 13.763]]}, "run_times": ["melt and quench of 2 cells with the learned potential PET-MAD, 64 runs (166 atoms): 2,433 to 7,485 s each on 4 vCPUs (AMD EPYC, Intel Xeon).", "r²SCAN relaxation, 128 runs (166 atoms): 93 to 1,123 s each on 16 vCPUs (AMD EPYC, Intel Xeon).", "HSE06 single point, 4 runs (166 atoms): 483 to 681 s each on 16 vCPUs (AMD EPYC)."]}